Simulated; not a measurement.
{"formula": "C17H13N", "space_group": "C2/c", "property": "refractive index and optical absorption", "method": {"name": "r²SCAN+rVV10 by independent particles, moved to HSE06's gap, without excitons, local fields, phonons or spin–orbit coupling", "program": "dft", "known_error": "In our tests on three crystals of molecules or rare-gas atoms the refractive index was 6 to 9% too high, partly because their relaxed cells are denser than the measured ones."}, "notes": ["Local fields, which are strong in a molecule or a molecular ion, would lower the index most along its bonds, and can halve the birefringence.", "The onsets rest on HSE06's gap, which is too narrow in such crystals, and leave out excitons, which lower a real edge and so take back much of that error, or reverse it. In our two tests, that gap lay 0.3 and 0.4 eV above the measured edge of absorption.", "The remaining notes are on the crystal's structure and ground state.", "A measured crystal that otherwise matches it is reported with a distortion to a lower symmetry, which the calculated one lacks.", "In a crystal of molecules, the gap in r²SCAN+rVV10 was typically 35 to 45% narrower than by G₀W₀ in our tests."], "structure": {"cell": {"a": 26.669, "b": 6.418, "c": 7.01, "beta": 102.06}, "sites": [["C", "4e", 0, 0.1644, 0.25], ["C", "8f", 0.0427, 0.1627, 0.7509], ["C", "8f", 0.0455, 0.0549, 0.2551], ["C", "8f", 0.0949, 0.1595, 0.2605], ["C", "8f", 0.097, 0.3535, 0.1711], ["C", "8f", 0.141, 0.0643, 0.3516], ["C", "8f", 0.1438, 0.4481, 0.17], ["C", "8f", 0.1877, 0.1595, 0.3505], ["C", "8f", 0.1893, 0.3509, 0.2588], ["H", "4e", 0, 0.3338, 0.25], ["H", "8f", 0.0617, 0.4276, 0.0974], ["H", "8f", 0.0768, 0.2534, 0.7469], ["H", "8f", 0.1404, 0.0833, 0.9261], ["H", "8f", 0.1447, 0.4029, 0.598], ["H", "8f", 0.2229, 0.0842, 0.4234], ["H", "8f", 0.2258, 0.4246, 0.2572], ["N", "4e", 0, 0.7296, 0.25]], "relaxed_in": "r²SCAN+rVV10", "starting_structure": "a measured one from the Crystallography Open Database"}, "values": {"refractive_index_at_long_wavelengths": 1.86, "electronic_permittivity": 3.47, "refractive_index_at_589_nm": 1.93, "refractive_index_at_589_nm_by_polarisation": {"at 5° from c": 1.62, "along b": 1.97, "nearly perpendicular to the bc plane": 2.17}, "birefringence_at_long_wavelengths": 0.471, "birefringence_at_589_nm": 0.554, "abbe_number": 16, "onset_of_direct_absorption_at_1_per_μm_eV": 4.15, "onset_above_band_gap_eV": 0.08, "onset_of_direct_absorption_at_10_per_μm_eV": 4.22, "direct_absorption_at_589_nm_per_μm": 0, "efficiency_of_an_ideal_solar_cell_0.5_μm_thick_by_direct_absorption_percent": 0.0}, "ground_state": {"method": "r²SCAN+rVV10", "program": "dft", "energy_above_hull_meV_per_atom": 168, "magnetic_order": "none"}, "notes_on_the_results": {"notes": ["Every transition is moved up by 0.68 eV, which makes the least direct gap 4.07 eV, as in HSE06. That is also its band gap.", "The transition across r²SCAN+rVV10's least direct gap, at Γ, is forbidden or nearly so: its Kane energy 2|p|²/m is under 0.01 eV. The first transition at that point whose mean Kane energy is 1 eV or more lies 0.18 eV higher.", "Some polarisation reaches 1 per μm at 4.12 eV, and at 4.26 eV all of them do, a spread of 0.13 eV. The first polarisation lies along b and the last at 3° from c, 90° apart.", "Up to 11 eV, the mean ε₂, smoothed by 0.1 eV, has 5 peaks, of which the lowest in energy and the most prominent are 5.0 at 4.4 eV, 5.4 at 4.9 eV, 4.9 at 6.2 eV and 1.6 at 7.2 eV.", "The remaining notes are on the crystal's structure and ground state.", "Its volume ends 7% smaller than in the measured structure from which it began. The calculation leaves out thermal and zero-point expansion.", "The crystal's relaxation began in space group P-1 with 62 atoms in the primitive cell, and ended within 0.03 Å of the higher symmetry of space group C2/c."]}, "run_times": {"this_property": ["HSE06 single point with band energies (62 atoms, 12 k-points, bands at 7 k-points): 27 s on 16 vCPUs (AMD EPYC).", "r²SCAN+rVV10 single point with independent-particle optics (62 atoms, 32 k-points, 231 bands, k·p interpolation between the k-points): 46 s on 16 vCPUs (AMD EPYC).", "r²SCAN+rVV10 single point with independent-particle optics (62 atoms, 32 k-points, 1 k-point for the optics, 86 empty bands): 29 s on 16 vCPUs (AMD EPYC).", "Together these used 27 vCPU-minutes."]}}